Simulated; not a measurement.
{"fragment": "Al(CH3)2", "formula": "AlC2H6", "covered_by": "Cl*, 14 in the cell, or 10.0 a nm²", "face": "Al₃Ti(110)", "about": "Part of a network of reactions for the thermal atomic layer deposition of Al3Ti on itself. The slab was cut from the crystal at rev-vdW-DF2's lattice (a = 3.833, c = 8.610 Å), and is 8.1 Å thick, with its lowest 57% of atoms held and Al outermost. In rev-vdW-DF2 it had the lowest surface energy of 23 endings of 9 low-index faces that aren't polar, each in its smallest cell, at chemical potentials midway between those of the film's equilibria with its two neighbouring solids. In rev-vdW-DF2's tests of this slab with Cl, CO and an adatom, a finer k-mesh than the energies' moved an energy of adsorption by up to 0.03 eV (1.9%), a wider cell (where the site was the same) by 0.007 eV (0.5%), and more held layers by 0.07 eV (4.5%), where the percentages are of those energies' mean size.", "method": "Plane-wave PAW DFT in our DFT code. rev-vdW-DF2 made the structures and vibrations, from starts that learned potentials proposed, and r²SCAN+rVV10, optB88-vdW and RPBE are single points on those structures. optB88-vdW is close kin to rev-vdW-DF2, so their agreement shows little. RPBE has no dispersion, so it binds large fragments too weakly, to the slab and to each other. A star marks what is adsorbed. Energies are electronic, with no zero-point energy unless they say so. PET-MAD ran with D3 dispersion. The slab is Al66Ti18, with its lowest 48 atoms held, in a cell of 1.40 nm² by 27.5 Å, with a dipole correction. Its k-mesh is 2×2 shifted for structures and 3×3 shifted for energies, which are extrapolated from a Gaussian smearing of 0.2 eV. Each energy had a search for lower electronic states. rev-vdW-DF2's also tested for a magnet, and the other methods have spin only where it found one. In a bond or a structure the slab's atoms are marked (s) and the layer's (l), and z is from the slab's highest atom under the layer alone. Atoms count as bonded within 1.22 times the sum of their covalent radii plus 0.1 Å, and hollows of different stacking aren't told apart. Wavenumbers are with the slab held still, so by the reduced mass the stretch of a bond to one of its atoms is too low, by up to about half where that atom is much the lighter. The layer is held still too, so the stretch of a heavy atom's bond to one of its light atoms can be several times too low. The layer's copies are spectators, and whatever the equation names is added to them. Every structure has that same count, which stay whole on the slab but are arranged anew, and its energy is taken against the layer alone, as its own search arranged it, which needn't be the lowest way. What is added can squeeze the spectators into the rest of a small cell, which can cost more than on a wide face at this coverage. Only a metal atom that is added, bare or in a complex, may bond to spectators, and not if one of its ligands is their like. Any other bond to one counts as another species, and so as another step. Whether such a layer would form, or last at a process's temperature, isn't tested here.", "the_layer_alone_in_rev-vdW-DF2": {"copies_by_their_bonds": {"Cl to 2 Al": 10, "Cl to 2 Al and 1 Ti": 4}, "it_rebuilds_the_face": "It moves atoms of the slab by up to about 1.5 Å."}, "known_errors": ["Against 9 binding energies of H, O and small molecules on Ru, Rh and Ir, derived from measurements, the mean absolute error was 0.33 eV (29% of the mean size) in rev-vdW-DF2, 0.49 (43%) in r²SCAN+rVV10, 0.33 (29%) in optB88-vdW and 0.29 (25%) in RPBE. In rev-vdW-DF2, all of them were too strong. RPBE's error is mostly that of NH₃ and two alkanes, which it binds too weakly or not at all. In rev-vdW-DF2, 7 differences between them of over 0.2 eV (0.61 on average) were 25% off, and 100% had the right sign. So rev-vdW-DF2 missed our pass mark (0.2 eV and 25%, with differences under 50% off and 85% right in sign). Trends between faces are barely tested. No measured case had a halogen, a precursor or a large ligand, or was on Mo or a compound.", "In all 26 whole reactions that were checked against tabulated enthalpies (of metal halides, carbonyls and RuO₄), all four methods put the way from the gaseous precursor to the film too far uphill, by a mean 1.6 to 1.9 eV a molecule (47% to 57% of the mean size). Their spread doesn't show this error, and how it's shared among the steps is unknown.", "That check is of clean faces. Among spectators only two values were checked, water's binding among O on Ru and CO's barrier to burning among O on Rh (with 0.44 of a layer, against the measured 0.5), and the mean absolute error was 0.18 eV (20% of the mean size) in rev-vdW-DF2, 0.33 (37%) in r²SCAN+rVV10, 0.18 (21%) in optB88-vdW and 0.27 (30%) in RPBE. These are too few for a pass.", "A lower arrangement may exist. A fragment that is no step's reactant has seldom had such a start.", "Of 161 random states and tops on covered faces, a search twice as long from another seed found one lower by over 0.1 eV for 29 (18%), by 1.12 eV at most, and only a higher one for 25. It found one for 1 of the 2 that had none.", "In 14 random cases with no spin in the narrower cells, VASP's r²SCAN+rVV10 gave the saddles' heights over their two ends within 0.008 eV of this program's on average (1.0% of their mean size), and 0.04 eV at worst."], "search": "The learned potential PET-MAD relaxed 124 starts, and then 144 changes to the lowest. Some were set aside, as a spectator rose out of contact with the slab (39 starts); one of the slab's atoms left its site (34 starts); it broke up (1 start). Another learned potential relaxed the lowest again. DFT relaxed 5 of the proposed structures.", "reaction": "Al(solid) + 2 CH4(g) → Al(CH3)2* + H2(g)", "its_energy_eV": {"covered": {"r²SCAN+rVV10": 0.45, "optB88-vdW": 0.05, "RPBE": 0.86, "signs": "agree"}}, "in_rev-vdW-DF2": {"bonded": "it lies clear of the slab; Al to a spectator's Cl (×2)", "bonds_to_the_slab_Å": "none, and the nearest contact is 3.90 Å", "own_bonds_Å": {"Al1–C2": 1.95, "C2–H3": 1.1, "C2–H4": 1.1, "C2–H5": 1.1, "Al1–C6": 1.95, "C6–H7": 1.1, "C6–H8": 1.1, "C6–H9": 1.1}, "bader_charge_e": 0.86, "bader_charges_e": {"Al1": 2.29, "C2": -0.72, "H3": 0.0, "H4": -0.0, "H5": -0.0, "C6": -0.72, "H7": 0.0, "H8": -0.0, "H9": 0.0}, "work_function_eV": {"the_layer_alone": 5.03, "with_it": 5.08}, "wavenumbers_cm-1": "27 72 76 103 117 139 147 232 250 564 597 614 678 702 711 1188 1190 1395 1397 1402 1405 2931 2933 3001 3002 3011 3012", "to_the_nearest_spectators_Å": ["Al1–Cl(l) 2.29", "Al1–Cl(l) 2.34", "H5–Cl(l) 2.94"], "structure_Å": "Al1 0.00 0.00 3.04; C2 -1.19 -1.33 3.84; H3 -0.62 -2.16 4.28; H4 -1.79 -0.88 4.65; H5 -1.89 -1.76 3.11; C6 1.09 1.32 3.98; H7 1.52 2.07 3.30; H8 0.49 1.86 4.73; H9 1.93 0.84 4.51; Cl(l) 1.21 -1.09 1.43; Cl(l) -1.25 1.21 1.48; Cl(l) -1.87 -2.81 0.36"}, "notes": ["So that value says nothing of the layer's effect, and isn't given."], "doubts": ["Some of these results are doubtful; see the notes after them."], "notes_on_the_results": {"doubts": ["Al(CH3)2*, with the layer, moves an atom of the slab by about 1.68 Å, so it doesn't simply lie on the face as that was cut.", "In rev-vdW-DF2 4 of 5 starts of Al(CH3)2* didn't stay as they were. The lowest of those moved an atom of the surface by 2.2 Å, 0.15 eV below the given state, which may be short-lived."]}, "run_times": ["a search for a fragment's layers with the learned potential PET-MAD (108 atoms): 3,457 s on 16 vCPUs (AMD EPYC).", "anneals by molecular dynamics, and relaxations with a learned potential, and not DFT (98 atoms): 117 s on one shared H100.", "relaxations with a learned potential, and not DFT, 2 runs (98 to 107 atoms): 2 s each on one shared H100.", "rev-vdW-DF2 relaxation of a slab in our DFT code, 8 runs (98 to 107 atoms): 88 to 551 s each on 16 vCPUs (AMD EPYC, Intel Xeon).", "rev-vdW-DF2 single point on a slab in our DFT code, with a search for lower electronic states, 6 runs (98 to 107 atoms): 25 to 543 s each on 16 vCPUs (AMD EPYC, Intel Xeon).", "a search for a fragment's poses with the learned potential PET-MAD (93 atoms): 332 s on 16 vCPUs (AMD EPYC).", "a search for a fragment's poses among spectators with the learned potential PET-MAD (107 atoms): 1,366 s on 16 vCPUs (AMD EPYC).", "r²SCAN+rVV10 single point on a slab in our DFT code, with a search for lower electronic states, 3 runs (98 to 107 atoms): 136 to 158 s each on 16 vCPUs (AMD EPYC).", "optB88-vdW single point on a slab in our DFT code, with a search for lower electronic states, 3 runs (98 to 107 atoms): 47 to 108 s each on 16 vCPUs (AMD EPYC, Intel Xeon).", "RPBE single point on a slab in our DFT code, with a search for lower electronic states, 3 runs (98 to 107 atoms): 46 to 48 s each on 16 vCPUs (AMD EPYC, Intel Xeon).", "rev-vdW-DF2 force constants of an adsorbate by finite differences in our DFT code, 2 runs (107 atoms): 666 to 875 s each on 16 vCPUs (Intel Xeon)."]}